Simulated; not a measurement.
{"formula": "UIr3B2", "space_group": "P6/mmm", "property": "plasma frequency and Fermi velocity", "method": {"name": "r²SCAN", "program": "The DFT code and BoltzTraP2 26.3.1", "known_error": "In our tests on 28 metals, its plasma frequencies missed the measured ones by 13% in the median and were mostly too high, most of all in the magnets Fe and FeSn, at 1.7 and 2.6 times the measured."}, "notes": ["BoltzTraP2 interpolated the bands from 548 irreducible k-points. The sums over the Fermi surface are at 300 K, without spin–orbit coupling. The plasma frequency is Drude's, unscreened. All electrons are taken to have one mean free path λ, which isn't calculated. Correlations that make electrons heavier are left out.", "In reality an actinide's 5f bands are much changed by spin–orbit coupling and by correlation, which are left out, so these figures are only a rough guide wherever those bands reach the Fermi level.", "These are the figures of the magnetic order that is given, and can change much with that order.", "The remaining notes are on the crystal's structure and ground state.", "A partly filled 5f shell has several states in r²SCAN, and a calculation can end in one that is up to 0.1 eV per atom above the lowest, with another gap and another ranking of the magnetic orders. In our tests, r²SCAN's volumes for metals with moments on uranium ran from 4% too small to 7% too large.", "DFT can miss strong correlation in the 5f bands of uranium, so the real states at the Fermi level may be quite different.", "r²SCAN can give a metal moments that are too large, or that the real one lacks, and can choose the wrong order."], "caution": "The crystal's structure or ground state is in some doubt; see the notes after the results.", "structure": {"cell": {"a": 5.418, "c": 3.194}, "sites": [["U", "1a", 0, 0, 0], ["Ir", "3g", 0.5, 0, 0.5], ["B", "2c", "1/3", "2/3", 0]], "relaxed_in": "r²SCAN", "starting_structure": "a measured one from the Crystallography Open Database"}, "values": {"plasma_frequency_eV": 3.85, "rms_fermi_velocity_1e5_m_per_s": 4.73, "resistivity_times_mean_free_path_1e-16_ohm_m2": 17.7, "lowest_plasma_frequency_eV": 2.25, "highest_plasma_frequency_eV": 5.87, "resistivity_times_mean_free_path_along_best_axis_1e-16_ohm_m2": 7.8, "resistivity_times_mean_free_path_along_worst_axis_1e-16_ohm_m2": 48.6}, "ground_state": {"method": "r²SCAN", "program": "dft", "energy_above_hull_meV_per_atom": 0, "magnetic_order": "antiferromagnetic", "kind_of_order_is_decided_in_this_method": false}, "notes_on_the_results": {"notes": ["The plasma frequency is 2.25 eV in the ab plane and 5.87 along c, with a root mean square of 3.85.", "The resistivity times λ is 48.6 × 10⁻¹⁶ Ω m² in the ab plane and 7.80 along c, with a harmonic mean of 17.7.", "The remaining notes are on the crystal's structure and ground state.", "The ground state's moments on uranium are the spins alone, without the orbital moments that spin–orbit coupling brings. The real moments on uranium, and their order, may be quite different, and in many such metals they vanish.", "The magnetic order is undecided, since the lowest states are too close to rank with confidence."]}, "run_times": {"this_property": ["r²SCAN single point with band energies, 5 runs (12 atoms, 800 k-points, spin-polarised): from 28 s (bands at 92 k-points) to 55 s (bands at 548 k-points) on 16 vCPUs (AMD EPYC), summing to 3.7 min.", "BoltzTraP2, band interpolation and Boltzmann transport, 3 runs (12 atoms): from 6 s (18 bands, 92 irreducible k-points) to 6 s (20 bands, 548 irreducible k-points) on 4 vCPUs (Intel Xeon), summing to 18 s.", "Together these used 61 vCPU-minutes."]}}